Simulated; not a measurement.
{"formula": "CrPt2Sn4", "space_group": "R-3m", "property": "orbital make-up of the electronic states", "method": {"name": "r²SCAN, with Löwdin's projections of the states", "program": "our DFT code", "known_error": "In our tests on 61 crystals, our DFT code and VASP agreed within 0.05 eV on a centre and 1 point on a share nine times in ten, but another choice of orbitals often changes a share by 10 to 60% of itself, and typically moves a centre by 0.1 eV, or by 0.3 for an early metal's d and 0.7 for a metal's p."}, "notes": ["Our DFT code projects the states on free atoms' orbitals, made orthogonal by Löwdin's method, and our own script averages over energy, so counts and shares are approximate.", "A shell's centre is the mean energy of the middle 80% of its filled states, over all its element's atoms, and its marks are the means around their 10% and 90% points. Its count includes its share of the bonds, so a formally empty shell has one too.", "Energies are from the Fermi level, and states are counted down to −12 eV, or −17 for Cr 3d, Sn 5s and Sn 5p. A shell may have gaps between its marks, so its centre is a mean and needn't be a level. Weight in a distant band can pull a mark far out, and the centre too.", "Densities of states are of both spins, and are converged to about 5%, except beside narrow peaks and in dips. Those at the Fermi level are averaged over about 0.1 eV, so beside a steep edge they take in its tail.", "The rest of the states lies in shells that aren't named, such as most elements' outer s, or in no orbital, as between the atoms. Most metals' empty p shells aren't projected on, so their neighbours' counts and shares take in part of that weight.", "These states are calculated without spin–orbit coupling, which would split Pt 5d and Sn 5p.", "The remaining notes are on the crystal's structure and ground state.", "r²SCAN puts the magnetic metals Cr, Fe and Co too low in energy beside many of their compounds, so one that has been made can seem unstable, most of all where that element is among its competing phases.", "r²SCAN can give a metal moments that are too large, or that the real one lacks, and can choose the wrong order."], "structure": {"cell": {"a": 4.348, "c": 27.771}, "sites": [["Cr", "3a", 0, 0, 0], ["Pt", "6c", 0, 0, 0.0974], ["Sn", "6c", 0, 0, 0.2008], ["Sn", "6c", 0, 0, 0.3848]], "relaxed_in": "r²SCAN", "starting_structure": "a calculated one from the Alexandria database"}, "values": {"filled_shells": {"Cr 3d": {"electrons_per_atom": 5.0, "centre_eV": -1.75, "lower_mark_eV": -4.0, "upper_mark_eV": -0.7}, "Pt 5d": {"electrons_per_atom": 9.0, "centre_eV": -3.96, "lower_mark_eV": -5.6, "upper_mark_eV": -2.2}, "Sn 5s": {"electrons_per_atom": 1.5, "centre_eV": -7.51, "lower_mark_eV": -10.1, "upper_mark_eV": -2.3}, "Sn 5p": {"electrons_per_atom": 2.6, "centre_eV": -3.45, "lower_mark_eV": -7.6, "upper_mark_eV": -0.7}}, "states_at_the_fermi_level_per_eV_per_atom": 0.34, "mean_states_per_eV_per_atom_in_ranges_from_the_fermi_level": {"−1.5 to 0 eV": 0.62, "−0.3 to 0 eV": 0.38, "0 to 0.3 eV": 0.32, "0 to 1.5 eV": 0.35}, "shares_at_the_fermi_level_percent": {"Sn 5p": 51, "Cr 3d": 21, "Pt 5d": 12, "Sn 5s": 8, "the rest": 8}, "states_at_the_fermi_level_per_eV_per_atom_of_its_element": {"Cr 3d": 0.49, "Pt 5d": 0.15, "Sn 5s": 0.049, "Sn 5p": 0.3}}, "ground_state": {"method": "r²SCAN", "program": "our DFT code", "energy_above_hull_meV_per_atom": 20, "magnetic_order": "ferromagnetic"}, "notes_on_the_results": {"notes": ["Within 1.5 eV of the Fermi level the density of states, per eV and atom and averaged over about 0.1 eV, is highest (0.99) at −1.20 eV. It stays above half of that from −2.58 to −0.73 eV, which reaches beyond those 1.5 eV. Within 1.5 eV of the Fermi level it is lowest (0.29) at +0.30 eV."]}, "run_times": {"this_property": ["Our DFT code, r²SCAN single point with density of states (7 atoms, 10×10×10 k-mesh, 18×18×18 k-mesh for the density of states, spin-polarised): 2.1 min on 16 vCPUs (Intel Xeon)."]}}